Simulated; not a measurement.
{"title": "Electromigration: the electrons' wind on Sc as it jumps into a vacancy of ScSi", "method": "Plane-wave PAW DFT, at 570 eV with a Fermi–Dirac smearing of 0.1 eV and no spin–orbit coupling, in a cell of 128 sites at the cold lattice. r²SCAN relaxed this named jump's ends, from shaken starts, and its path, by a nudged elastic band of five images that also tried three routes to the side, and searched its start and top for lower electronic states. Other routes through the crystal weren't searched here. On a spline through that band, and with no further relaxation, 13 images (half of them by symmetry) gave self-consistent Hamiltonians on 4×4×4 k-points, which the program projected on s, p and d orbitals on 2×2×2. The highest energy is that of a parabola through the top three. The wind is from our own script, and not from that program. It sets each Hamiltonian into the infinite crystal, solves for the scattered waves at the Fermi level (broadened by 0.06 eV) to all orders, fills them as a current would with one relaxation time for all, and sums their work on the atom and its yielding neighbours. Between images it interpolates the Hamiltonians by a cubic, and takes more points of that wherever the force peaks. PBEsol, RPBE and LAK take the same path, scaled to each one's own volume of the crystal, and start from the same spin state. This is a jump in the bulk, whereas atoms in a thin line mostly move along its boundaries and faces. LAK's energies aren't given.", "our tests": "From cells of 64 sites to ones of 108 or 125, r²SCAN's K changed by 1 to 11% for the own atoms of Al, Cu and Mo, by 9 µΩ·cm (over half of a value near zero) for Rh's, and by 40% for Ni in NiAl. From about 100 sites to twice as many, it changed by 7% for that jump and by 4% for one of Al in CuAl2. Twice as many images changed it by 2% or less for Mn in Cu and Nb in Al3Nb, by 3 and 12 µΩ·cm (17% and nearly all, of values near zero) for Ir in IrAl and Rh in RhSi, and by 6 to 48% for Co in Cu, Rh, Ir, W and Co2Si, whose electronic state seems to switch on the way. A band of 11 images changed it by at most 5% in five crooked jumps, and twice the broadening raised Mo's by 11%. On unrelaxed jumps in PBEsol, a rough second route through the program's own linear response gave the force at the top within about 15% in Cu and Al and 35% in Mo. The single relaxation time is untested, and matters most where electrons and holes nearly cancel.", "lab check": "This method missed its lab check. Against 14 firmly measured effective charges times resistivities, nearly all in noble or simple metals, the main method had the wrong sign in 1 (sodium, whose cold cell distorted), and erred by a factor of 1.7 on average, with a wrong sign counted as tenfold. Against 14 less certain ones it had the wrong sign in 4, and the factor was 3.3. In transition metals its sign was wrong in 3 of 4. Most measurements include the direct force, and laboratories differ severalfold. We found none for Ru, Mo, Rh, Ir, W or a compound.", "host": {"formula": "ScSi", "structure": "CrB type", "space group": "Cmcm (63)", "a, b and c in r²SCAN, Å": [3.99, 9.893, 3.665]}, "jump": {"sites": "from the Sc site to another", "length, Å": 3.49, "in units of a, b and c": [-0.5, -0.22, -0.5], "its path, in r²SCAN": "With its copies this jump leads only within layers. By itself it then carries matter only that way, so K along the jump needn't be that of the drift."}, "result": {"about": "K is the current's work over the whole jump, divided by the jump's length, the charge e and the current density. It's negative where the atom is pushed along the electrons' flow, towards the anode, and K over the metal's resistivity is the wind's part of this jump's effective charge Z*. The field's direct force isn't in it. An element's measured Z* combines all the jumps that carry it through the crystal, and a solute's also has the flow of vacancies around it.", "the wind's coefficient K, in µΩ·cm, for a current along the jump": {"r²SCAN": -197, "PBEsol": -205, "RPBE": -201, "LAK": -200}, "K with the Fermi level 0.05 eV lower and higher, in r²SCAN": [-201, -195], "direction": "As calculated, with the current along the jump, the wind pushes it along the electrons' flow in each method, and their range is 4% of their mean. K's real sign may be the opposite, since this method often had the wrong sign against the few, uncertain measurements in transition metals.", "K for other currents, over the jump's length in their direction, in r²SCAN": {"along a": -314, "along b": -205, "along c": -46}, "the size of its mean force at 10 MA/cm², in r²SCAN, eV/µm": 0.2, "the highest energy over the start, with no current, eV": {"r²SCAN": 2.24, "PBEsol": 2.25, "RPBE": 2.08}, "rates": {"about": "The common logarithm of (kT/h) exp(−E/kT), per second, for this jump once the vacancy is there, with the highest energy as E. The prefactor is assumed, so it may be a power of ten or two off. In our tests, larger cells changed such barriers by up to 7%, or by up to about 2.5 powers of ten at 105 °C.", "105 °C": {"r²SCAN": -17.0, "PBEsol": -17.1, "RPBE": -14.8}, "400 °C": {"r²SCAN": -3.6, "PBEsol": -3.7, "RPBE": -2.4}}}, "along the path, in r²SCAN": {"the atom's progress along the jump at each image, Å": [0.02, 0.24, 0.5, 0.79, 1.11, 1.43, 1.74, 2.06, 2.38, 2.7, 2.99, 3.25, 3.47], "energy at each image, eV": [0.0, 0.15, 0.55, 1.11, 1.69, 2.1, 2.24, 2.1, 1.69, 1.11, 0.55, 0.15, 0.0], "K in each stretch between images, µΩ·cm": [8, -62, -163, -276, -322, -286, -286, -323, -275, -163, -62, 8], "its nearest atoms in r²SCAN, Å": {"at the start": ["1 Si at 2.76", "2 Si at 2.77", "1 Si at 2.78", "1 Si at 2.79", "1 Si at 2.95", "1 Si at 2.96", "1 Sc at 3.31"], "at the top": ["2 Si at 2.50"]}, "the whole defect's resistivity, µΩ·cm per at.%": {"by our script, with Ziman's formula, along the jump": {"at the start": 45.8, "at the middle image": 72.7}, "at the start, as a mean over directions": {"by that formula": 43.6, "by the program's own solver, in r²SCAN": 41.7}}}, "series": ["The electrons' wind on the host atoms in conductors for wiring"], "structures, in r²SCAN": {"crystal": {"primitive vectors, Å": [[0.0, 0.0, -3.6655], [-3.9902, 0.0, 0.0], [-1.9951, 4.9464, 0.0]], "atoms, Å": ["Sc -1.9951 3.5712 -2.7491", "Sc -3.9902 1.3752 -0.9164", "Si -1.9951 0.7974 -2.7491", "Si -3.9902 4.149 -0.9164"], "supercell, in primitive vectors": [[4, 0, 0], [-2, -1, -2], [2, 3, -2]]}, "the jump's two sites, Å": [[-1.9951, 3.5712, -2.7491], [-3.9902, 1.3752, -4.5818]], "the atom and its nearest at the start, from its first site": ["Sc -0.007 -0.011 -0.008", "Si -1.995 0.565 1.816", "Si -1.995 0.598 -1.833", "Si 1.991 0.565 -1.833", "Si 1.989 0.576 1.829", "Si -0.047 -2.797 -0.031", "Si -1.995 2.174 -0.005", "Si 1.995 2.165 -0.005", "Sc -0.002 2.746 1.826", "Sc -0.001 2.756 -1.833", "Sc 1.987 -2.2 1.817", "Sc -1.996 -2.201 1.846", "Sc 2.018 -2.206 -1.833", "Sc -0.007 -0.011 -3.659", "Sc -0.003 -0.005 3.663", "Sc -3.983 -0.012 -0.008", "Sc 3.994 0 0", "Si -0.047 -2.797 -3.636", "Si 0.002 -2.776 3.662"], "the atom and its nearest at the top, from its first site": ["Sc -0.998 -1.098 -0.916", "Si 0.153 -3.057 0.127", "Si -2.148 0.861 -1.96", "Sc -1.96 -2.247 1.897", "Sc -0.035 0.051 -3.729", "Si -1.934 0.508 1.725", "Si -0.061 -2.704 -3.558", "Sc -4.02 0.029 -0.023", "Sc 2.025 -2.225 -1.809", "Si -3.841 -2.721 -0.062", "Si 1.846 0.525 -1.77", "Si 0.025 -4.382 -1.828", "Si -2.02 2.186 -0.005", "Sc -0.029 2.734 -1.844", "Sc -1.966 -4.93 0.012", "Sc -4.011 -0.008 -3.685", "Sc 2.016 -2.188 1.852", "Si -3.948 -2.799 -3.638", "Si 1.953 0.603 1.805", "Si 1.984 2.161 -0.012", "Si -3.979 -4.357 -1.821"]}, "run_times": ["r²SCAN relaxation of the perfect crystal (4 atoms): 29 s on 8 vCPUs (AMD EPYC).", "r²SCAN relaxations and nudged elastic band in the DFT code, in which at least one calculation stopped for want of memory (127 atoms): 2,166 s on 16 vCPUs (AMD EPYC).", "r²SCAN relaxations and nudged elastic band in the DFT code (127 atoms): 153 s on one H100.", "r²SCAN single points along a jump, with their models in local orbitals, in the DFT code (127 atoms): 9,491 s on 32 vCPUs (Intel Xeon).", "PBEsol stresses of the perfect crystal, for its volume, in the DFT code (4 atoms): 46 s on 8 vCPUs (AMD EPYC).", "PBEsol single points along a jump, with their models in local orbitals, in the DFT code (127 atoms): 5,639 s on 32 vCPUs (AMD EPYC 9755).", "RPBE stresses of the perfect crystal, for its volume, in the DFT code (4 atoms): 41 s on 8 vCPUs (AMD EPYC).", "RPBE single points along a jump, with their models in local orbitals, in the DFT code (127 atoms): 3,543 s on 32 vCPUs (Intel Xeon).", "LAK stresses of the perfect crystal, for its volume, in the DFT code (4 atoms): 47 s on 8 vCPUs (AMD EPYC).", "LAK single points along a jump, with their models in local orbitals, in the DFT code (127 atoms): 2,294 s on 32 vCPUs (AMD EPYC).", "r²SCAN residual resistivity in the DFT code (127 atoms): 921 s on 16 vCPUs (Intel Xeon 6975P-C)."]}